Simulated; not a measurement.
{"formula": "Ag3SbSe2S2", "space_group": "C2", "property": "point defect", "of": {"defect": "Se vacancy"}, "method": {"name": "HSE06 supercell at one k-point, with the atoms held where r²SCAN+rVV10 left them after a search in PBEsol, and corrected for its size", "program": "VASP 6.6.1, with our DFT code for the band gap and the permittivities, and pydefect 0.10.1 for the correction", "known_error": "Seven anion vacancies' levels were 0.5 eV from measured ones on average."}, "notes": ["Charges from +2 to 0 were calculated, in a supercell of 48 atoms whose images lie 10.7 Å apart. There, at one mean-value k-point, away from Γ, VASP relaxed five defect structures with PBEsol, and then, with r²SCAN+rVV10, the best at each charge that the defect held. A relaxation stops, often at its first step in the second functional, once it is predicted to gain under 4 meV more in the first or 8 meV in the second, and that gain is counted. One that runs out of steps may have up to 50 meV left. The size correction (after Kumagai and Oba) uses a static permittivity of 10.7 to 14.6 by axis.", "VASP then ran HSE06 on one of the defect's structures and on the perfect cell, with the atoms held. Those are the states that were stable in r²SCAN or might become so, and the hybrid hasn't tested any other charge. The valence-band top is the perfect cell's highest level, moved by r²SCAN's step from its k-point to the true top, and the gap of 1.1 eV is HSE06's by our DFT code. These values leave out spin–orbit coupling, which hardly changes the ground state's gap.", "Only the nearest neighbours are listed, so longer bonds may be left out.", "The remaining notes are on the crystal's structure and ground state.", "r²SCAN+rVV10 puts Cu's and Ag's filled d levels too high, so such a compound's gap is typically 0.6 to 1.1 eV too narrow, and can close."], "caution": "Some of these results are doubtful; see the notes after them.", "values": {"host_band_gap_eV": 1.08, "stable_charges": [0], "further_charges_may_be_stable": true, "transition_levels": []}, "structure": {"cell": {"a": 12.639, "b": 5.698, "c": 6.149, "beta": 118.61}, "sites": [["Ag", "2a", 0, 0, 0], ["Ag", "4c", 0.2191, 0.3434, 0.2694], ["Sb", "2b", 0, 0.4438, 0.5], ["Se", "4c", 0.1435, 0.169, 0.8354], ["S", "4c", 0.1099, 0.6717, 0.3511]], "relaxed_in": "r²SCAN+rVV10", "starting_structure": "a calculated one from the Open Quantum Materials Database"}, "ground_state": {"method": "r²SCAN+rVV10", "program": "our DFT code", "energy_above_hull_meV_per_atom": 42, "magnetic_order": "none"}, "notes_on_the_results": {"notes": ["The defect is neutral at every Fermi level, with no level found in the gap. No positive state was found to be stable in the gap. No negative state was found to be stable in the gap.", "Counting from the valence-band top, the study from r²SCAN+rVV10's energies, in the same gap, has no level in the gap.", "At a charge of 0, one Ag atom nearby moves 1.0 Å away from the site, and then has 2 S at 2.42 to 2.45 Å and 1 Se at 2.61 Å, while 2 other Ag atoms move 0.6 to 0.9 Å.", "No run was made at a negative charge, since the search stops where PBEsol shows no level of the defect's own for more electrons, so such a state isn't ruled out.", "The remaining notes are on the crystal's structure and ground state.", "The crystal's relaxation moved far from the starting structure."]}, "run_times": {"this_property": ["Our DFT code, r²SCAN single point, 2 runs (8 atoms): 22 s (200 k-points) and 46 s (48 k-points) on 4 vCPUs.", "Our DFT code, r²SCAN single point with band energies (8 atoms, 120 k-points, bands at 172 k-points): 19 s on 16 vCPUs (AMD EPYC).", "Our DFT code, r²SCAN single point with band energies (8 atoms, 120 k-points, bands at 5 k-points): 25 s on 4 vCPUs (AMD EPYC).", "Our DFT code, HSE06 single point with band energies (8 atoms, 75 k-points, bands at 2 k-points): 96 s on 16 vCPUs (AMD EPYC).", "Our DFT code, r²SCAN single point with band energies (8 atoms, 5×5×5 k-mesh, bands at 4 k-points): 16 s on 4 vCPUs (AMD EPYC).", "Our DFT code, r²SCAN DFPT Γ-point phonons, permittivity and Born charges with their ground state (8 atoms, 200 k-points, further k-points of its own for the field's response): 2.3 min on 16 vCPUs (AMD EPYC).", "pydefect, finite-size charge corrections, 3 runs: 2 s each on 4 vCPUs (AMD EPYC), summing to 6 s.", "Its runs, timed or not, include those on the perfect crystal, and the semilocal search for the defect's structures."]}}